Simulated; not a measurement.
{"formula": "Ba5BiAs2", "space_group": "I4/mcm", "property": "electric field gradients and quadrupole couplings", "method": {"name": "r²SCAN+rVV10", "program": "dft", "known_error": "These runs use the DFT code's usual PAW data, as the ground state did."}, "notes": ["Spin–orbit coupling is left out, which can move the gradients at and beside Bi. In our tests it moved some heavy elements' by next to nothing, and Bi's in Bi₂Se₃ by over half.", "The gradients are those of the magnetic state, whose order, uneven filling of the orbitals or slight distortion can give a site a gradient or an asymmetry that the structure's symmetry forbids. Where it makes a site's atoms differ, the largest is given. An NQR line leaves out the hyperfine field of that order, which would split it.", "The remaining notes are on the crystal's structure and ground state.", "r²SCAN+rVV10 can give a metal moments that are too large, or that the real one lacks, and can choose the wrong order."], "caution": "Some of these results are doubtful; see the notes after them.", "structure": {"cell": {"a": 9.038, "c": 15.481}, "sites": [["Ba", "4c", 0, 0, 0], ["Ba", "16l", 0.152, 0.652, 0.1338], ["Bi", "4a", 0, 0, 0.25], ["As", "8h", 0.3443, 0.8443, 0]], "relaxed_in": "r²SCAN+rVV10", "starting_structure": "a guess, made by putting other elements into another crystal's structure, and relaxing or resizing it with learned potentials"}, "values": {"sites": {"Ba1": {"Vzz_1e21_V_per_m2": 9.73, "asymmetry": 0.0, "isotope": "137Ba", "quadrupole_coupling_size_MHz": 55.5, "highest_NQR_line_MHz": 27.8}, "Ba2": {"Vzz_1e21_V_per_m2": -2.4, "asymmetry": 0.22, "isotope": "137Ba", "quadrupole_coupling_size_MHz": 13.7, "highest_NQR_line_MHz": 6.9}, "Bi": {"Vzz_1e21_V_per_m2": -2.59, "asymmetry": 0.0, "Vzz_axis": "along c (towards a neighbouring Ba)", "isotope": "209Bi", "quadrupole_coupling_size_MHz": 26.4, "highest_NQR_line_MHz": 4.4}, "As": {"Vzz_1e21_V_per_m2": 2.46, "asymmetry": 0.99, "isotope": "75As", "quadrupole_coupling_size_MHz": 18.5, "highest_NQR_line_MHz": 10.7}}}, "ground_state": {"method": "r²SCAN+rVV10", "program": "dft", "energy_above_hull_meV_per_atom": 0, "magnetic_order": "ferromagnetic", "kind_of_order_is_decided_in_this_method": false}, "notes_on_the_results": {"notes": ["The gradients are for atoms at rest. Vzz is the tensor's principal value of largest size. A coupling is the size of eQVzz/h, for the isotope's tabulated quadrupole moment Q (Stone, IAEA, INDC(NDS)-0833, 2021, and for Bi arXiv:2503.19488). A site's number counts its element's sites in the structure's order.", "By Löwdin's projections in the DFT code, Bi's p orbital along the axis of Vzz holds 1.31 electrons, and the two across it 1.33 each on average. These counts move charge from anions to cations, so they compare only between sites with like neighbours, and to about 0.03 electron. In our tests an imbalance of under 0.2 electron followed the gradient poorly.", "At Ba1, Ba2 and As, a coarser mesh of k-points may change the gradient by up to a quarter, or by 0.04 × 10²¹ V/m² where it is small.", "Where the asymmetry is near 1, Vzz's sign and axis say little.", "The remaining notes are on the crystal's structure and ground state.", "The magnetic order is undecided, since a rougher run with opposed spins, which are slight within the atomic spheres, ended near or below parallel spins and wasn't followed up.", "The ground state's bands, in r²SCAN+rVV10, touch or overlap only slightly, and that functional can close a real gap."]}, "run_times": {"this_property": ["r²SCAN+rVV10 single point with electric field gradients (16 atoms, 7×7×7 k-mesh, spin-polarised): 58 s on 16 vCPUs (Intel Xeon).", "r²SCAN+rVV10 single point with electric field gradients on a coarser k-mesh as a check (16 atoms, 144 k-points, spin-polarised): 80 s on 4 vCPUs (Intel Xeon).", "r²SCAN+rVV10 single point (16 atoms, 75 k-points, spin-polarised): 42 s on 16 vCPUs (AMD EPYC).", "Together these used 32 vCPU-minutes."]}}